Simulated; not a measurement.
{"formula": "Sr2MgNpS5", "space_group": "Cmc2_1", "property": "effective masses", "method": {"name": "r²SCAN without spin–orbit coupling or phonons, as the bare bands' conductivity masses, averaged over each edge's carriers at 300 K", "program": "The DFT code and BoltzTraP2 26.3.1"}, "notes": ["A carrier's mass is the harmonic mean over directions.", "The distance to the next band is the least at one k-point, among the states within 0.1 eV of the edge.", "The moments are held in their order, which a real crystal may have lost at 300 K. Another order, even of nearly the same energy, can halve or double a heavy mass.", "In reality an actinide's 5f bands are much changed by spin–orbit coupling and by correlation, which are left out, so the figures for any edge that is made of them are only a rough guide.", "The remaining notes are on the crystal's structure and ground state.", "A partly filled 5f shell has several states in r²SCAN, and a calculation can end in one that is up to 0.1 eV per atom above the lowest, with another gap and another ranking of the magnetic orders.", "The ground state's moments on neptunium are the spins alone, without the orbital moments that spin–orbit coupling brings. The real moments on neptunium, and their order, may be quite different, or they may vanish.", "r²SCAN puts the filled 5f levels of neptunium too high and the empty ones too low, so the real gap may be much wider than r²SCAN's.", "With spin–orbit coupling a gap in r²SCAN is usually too narrow, so it needn't be nearer the real one than the gap without.", "r²SCAN can choose the wrong magnetic order, or give one to a crystal that really has none."], "caution": "Some of these results are doubtful; see the notes after them.", "values": {"electron_mass_mₑ": 7.6, "electron_masses_by_direction_mₑ": {"along a": 3.1, "along c": 26, "along b": 30}, "electron_density_of_states_mass_mₑ": 8.3, "effective_density_of_conduction_states_at_300_K_per_cm3": 6e+20, "distance_to_the_next_conduction_band_of_its_spin_eV": 0.0, "hole_mass_mₑ": 7.3, "hole_masses_by_direction_mₑ": {"along a": 3.9, "along b": 11, "along c": 15}, "hole_density_of_states_mass_mₑ": 8.4, "effective_density_of_valence_states_at_300_K_per_cm3": 6.1e+20, "distance_to_the_next_valence_band_of_its_spin_eV": 0.0}, "structure": {"cell": {"a": 4.091, "b": 17.038, "c": 12.618}, "sites": [["Sr", "4a", 0, 0.1036, 0], ["Sr", "4a", 0, 0.1272, 0.3853], ["Mg", "4a", 0, 0.4782, 0.2259], ["Np", "4a", 0, 0.2131, 0.6746], ["S", "4a", 0, 0.0587, 0.6353], ["S", "4a", 0, 0.2809, 0.0307], ["S", "4a", 0, 0.3044, 0.314], ["S", "4a", 0, 0.3701, 0.6858], ["S", "4a", 0, 0.4971, 0.9114]], "relaxed_in": "r²SCAN", "starting_structure": "a calculated one from the Alexandria database"}, "ground_state": {"method": "r²SCAN", "program": "dft", "energy_above_hull_meV_per_atom": 31, "magnetic_order": "antiferromagnetic"}, "notes_on_the_results": {"notes": ["The gap of these bands, 1.36 eV, is well under HSE06's, 2.51, so their edges may be other states than the real ones, or have other shapes.", "The magnetic cell is twice as large as the crystal's primitive cell. That folds the bands, so the next band can be the same one, brought from another wavevector.", "The remaining notes are on the crystal's structure and ground state.", "The ground state's band edges weren't searched for again with spin–orbit coupling, so its gap with that may be too wide."], "on_the_method": {"known_error": "We have no test on magnets or on bands as narrow as its electrons' and holes', whose masses depend strongly on the functional, and whose real carriers often hop as small polarons."}}, "run_times": {"this_property": ["r²SCAN single point with band energies, 8 runs (36 atoms, 48 k-points, spin-polarised): from 25 min (bands at 1 k-point) to 44 min (bands at 160 k-points) on 16 vCPUs (Intel Xeon), summing to 4.6 h.", "BoltzTraP2, band interpolation and Boltzmann transport (36 atoms, 32 bands, 182 irreducible k-points): 6 s on 4 vCPUs (AMD EPYC).", "Together these used 74 vCPU-hours."]}}